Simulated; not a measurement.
{"formula": "Ca2Rh5B4", "space_group": "Fmmm", "property": "surface energy and work function", "of": {"face": "(0 0 1)", "terminations": ["2 Rh, with Ca at 1.20 Å beneath it as cut", "Ca, with 2 B at 0.14 Å beneath it as cut"]}, "method": {"name": "r²SCAN on a slab", "program": "dft", "known_error": "In our r²SCAN tests, work functions were 0.2 eV too low on average and up to 0.7 (37 faces of 16 crystals), and five elements' mean surface energies within 21% of measurement; compounds' are untested."}, "notes": ["The surface stress is rough: in our test on one face of a metal, it went from 0.8 to 1.9 N/m with the mesh and the thickness.", "The slab's two sides differ, so its energy and stress are their means, and any pair of numbers is in the order of the terminations.", "The slab is bare and stoichiometric. A learned potential (PET-OMat) chose its cut and starting positions, from which r²SCAN relaxed it, with its middle held. A reconstruction may have been missed, and no other thickness was tried."], "values": {"mean_surface_energy_J_per_m2": 2.38, "work_function_eV": [3.89, 1.89], "mean_tensile_surface_stress_averaged_over_directions_N_per_m": 1.1, "outer_atoms_move_out_from_slab_middle_A": [{"Rh": -0.08}, {"Ca": 0.02}]}, "structure": {"cell": {"a": 5.471, "b": 9.772, "c": 11.2}, "sites": [["Ca", "8i", 0, 0, 0.3574], ["Rh", "4a", 0, 0, 0], ["Rh", "8e", 0.25, 0.25, 0], ["Rh", "8f", 0.25, 0.25, 0.25], ["B", "16m", 0, 0.1612, 0.1303]], "relaxed_in": "r²SCAN", "starting_structure": "a measured one from the Crystallography Open Database", "slab": {"atoms": 22, "thickness_A": 11.2, "surface_cell": {"a": 5.47, "b": 5.6, "gamma": 60.8}}}, "ground_state": {"method": "r²SCAN", "program": "dft", "energy_above_hull_meV_per_atom": 4, "magnetic_order": "none"}, "notes_on_the_results": {"notes": ["The cut breaks 15.0 Ca–B (2.99 Å), 15.0 Ca–Rh (3.05 Å), 15.0 Rh–B (2.10 Å), 7.5 Ca–Ca (3.64 Å) and 7.5 Rh–Rh (2.80 Å) bonds per nm², for the two new faces together.", "Another cut of this face gives 2.27 J/m²."]}, "run_times": {"this_property": ["The learned potential PET-OMat, first guess at the structure, which DFT may not use (11 atoms): 7 s on 4 vCPUs (AMD EPYC).", "The learned potential PET-OMat, screening and relaxations of candidate slabs, 3 runs (at most 112 atoms): from 67 s (1 face) to 5.4 min (13 faces) on 16 vCPUs (AMD EPYC), summing to 8.0 min.", "r²SCAN relaxation in a fixed cell, 6 runs (cell with vacuum): from 19 s (22 atoms, 49 k-points, 4 steps) to 2.3 min (66 atoms, 24 k-points, 5 steps) on 16 vCPUs (AMD EPYC), summing to 7.0 min.", "r²SCAN single point, 12 runs: from 20 s (11 atoms, 1,200 k-points) to 2.8 min (66 atoms, 45 k-points, cell with vacuum) on 16 vCPUs (AMD EPYC), summing to 12 min.", "Together these used 7.3 vCPU-hours.", "These runs were for 6 cuts of its faces together."]}}